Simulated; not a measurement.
{"formula": "Ti5C4O", "space_group": "C2/m", "property": "optical response and colour of a metal", "method": {"name": "r²SCAN", "program": "dft", "known_error": "In our tests on 21 metals, its reflectance near 633 nm missed the measured one by 4 percentage points in the median, but by 19 to 28 in copper, TiN and AuAl₂, and in an earlier test by 38 in VN."}, "notes": ["The spectrum is that of independent particles, without local fields or spin–orbit coupling. The free electrons' damping isn't calculated, but taken as 0.1 eV. The transitions between bands are smeared by 0.1 eV, and their lifetimes, which would smooth peaks and dips, are left out.", "A reflectance is a flat surface's at normal incidence, and the colour is that of its mirror reflection in daylight. They and ε are means over polarisations. The film is free-standing and has that mean ε, and the sunlight is AM1.5G. The sphere is far smaller than the wavelength, and a value for a range is a mean over photon energy. The dip is the lowest clear local minimum from 390 to 750 nm, and its place is only rough.", "The lowest plasmon is taken as the first energy at which ε₁ rises through zero with an ε₂ under 2, or under 5 if that zero is sharp. The strongest peak of energy loss can lie far higher. Over 8 eV ε₁ often grazes zero, so the plasmon can be many eV wide, and another zero could have counted. Its energy hasn't been tested against measurement."], "structure": {"cell": {"a": 10.122, "b": 3.048, "c": 7.486, "beta": 119.38}, "sites": [["Ti", "2a", 0, 0, 0], ["Ti", "4i", 0.2026, 0, 0.8066], ["Ti", "4i", 0.3961, 0, 0.6082], ["C", "4i", 0.201, 0, 0.3036], ["C", "4i", 0.3999, 0, 0.1024], ["O", "2c", 0, 0, 0.5]], "relaxed_in": "r²SCAN", "starting_structure": "a guess, made by putting other elements into another crystal's structure, and relaxing or resizing it with learned potentials"}, "values": {"unscreened_plasma_energy_of_free_electrons_eV": 4.64, "least_unscreened_plasma_energy_over_polarisations_eV": 4.25, "polarisation_of_plasmon_and_onset": "in the direction in which the crystal conducts best", "lowest_plasmon_eV": 12.07, "interband_onset_eV": null, "reflectance_percent": {"450 nm": 42, "550 nm": 39, "633 nm": 36, "650 nm": 36}, "permittivity_at_633_nm": {"ε1": 7.3, "ε2": 9.7}, "dip_in_reflectance": {"wavelength_nm": 660, "reflectance_percent": 36}, "interband_ε2": {"0.5 eV": 23, "0.75 eV": 10, "1 eV": 12, "1.25 eV": 11, "1.5 eV": 9.6, "2 eV": 9.6, "3 eV": 15, "5 eV": 10}, "colour_CIELAB": {"L*": 69, "a*": -2, "b*": -4, "C*": 4}, "sunlight_absorbed_by_an_opaque_piece_percent": 52, "daylight_through_a_10_nm_film_percent": 35, "width_of_hyperbolic_range_eV": 0.0, "absorption_of_a_small_sphere_in_water_um2_per_um3": {"400 to 700 nm": 11, "700 to 1350 nm": 10}, "mean_interband_ε2_from_800_to_2500_nm": 12}, "ground_state": {"method": "r²SCAN", "program": "dft", "energy_above_hull_meV_per_atom": 7, "magnetic_order": "none"}, "notes_on_the_results": {"notes": ["The free electrons' plasma energy is 4.64 eV (4.9 along b, 4.8 at 10° from a and 4.3 at 19° from c). The plasmon is given for light polarised in the direction in which the crystal conducts best. That polarisation's ε₁ first rises through zero at 1.32 eV, but with an ε₂ of 7.8 that is too damped to count as a plasmon. The lowest zero that is sharp, or has little loss, is the plasmon at 12.07 eV.", "Up to 8 eV, the mean ε₂ of the transitions between bands has a local peak of 15 at 3.0 eV. For light polarised in the direction in which the crystal conducts best, the ε₂ of the transitions between bands is already over 1 at 0.3 eV, the lowest energy that is looked at, so no onset is given. A clear window, in which it stays under 1 just above the plasmon, is looked for only where the plasmon lies under 5 eV.", "Between 0.5 and 5 eV, a small sphere of it in water absorbs with its most prominent peak at 1.28 eV, where its cross-section for each volume is 13 μm² per μm³ and ε is −1.0 + 7.7i for the polarisation that absorbs most. By 5 eV that cross-section has risen further, to 45. The sphere's plasmon needs ε₁ near −3.5 and a small ε₂.", "From 4.55 eV to 4.81 eV, ε₁ is negative for one polarisation and positive for another, and that is the widest of several such stretches. But to count as hyperbolic it has to be larger in size than ε₂ in both, and no such range is 0.05 eV wide. Within that stretch it comes nearest at 4.68 eV, where ε is −0.18 + 11i at 58° from c and 1.9 + 11i at 29° from a."]}, "run_times": {"this_property": ["r²SCAN single point with independent-particle optics (10 atoms, 735 k-points, 60 empty bands): 6.8 min on 16 vCPUs (AMD EPYC)."]}}